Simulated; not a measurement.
{"formula": "MgCu2", "space_group": "Fd-3m", "property": "sound speeds, the Debye temperature, and rough estimates of the thermal conductivity", "method": {"name": "Christoffel's equation for sound, starting from the crystal as relaxed in BLYP", "program": "dft", "run_in": "BLYP", "by_quantity": ["Debye temperature, longitudinal speed of sound, transverse speed of sound: BLYP, from the elastic constants"], "in_general": "The elastic constants, from strained cells in the ground state's own method, give the speeds and the Debye temperature. Cahill's model gives the conductivity of a glass, and Slack's formula a rough one for the crystal, with no scattering calculated and the anharmonicity guessed from Poisson's ratio. In our test on 51 measured crystals, with r²SCAN's elastic constants, Slack's was typically off by a factor of 2.6, either way. The ground state's own program gives the stresses. Our own scripts fit the elastic constants to them, and apply the published formulas.", "as_run": ["The strained cells have a Gaussian smearing of 0.1 eV, on a k-mesh whose supercell is about 100 Å across."]}, "structure": {"origin_choice": 2, "cell": {"a": 7.132}, "sites": [["Mg", "8a", 0.125, 0.125, 0.125], ["Cu", "16d", 0.5, 0.5, 0.5]], "relaxed_in": "BLYP", "starting_structure": "a measured one from the Crystallography Open Database"}, "values": {"longitudinal_sound_speed_of_a_polycrystal_in_km/s": 4.69, "shear_sound_speed_of_a_polycrystal_in_km/s": 2.31, "Debye_mean_of_the_sound_speeds_in_km/s": 2.59, "highest_sound_speed_in_any_direction_in_km/s": 4.87, "lowest_sound_speed_in_any_direction_in_km/s": 1.96, "acoustic_impedance_of_a_polycrystal_in_MRayl": 26.0, "Debye_temperature_from_the_elastic_constants_in_K": 311, "least_lattice_thermal_conductivity_at_300_K_by_Cahill's_model_in_W/(m_K)": 0.78, "lattice_thermal_conductivity_at_300_K_by_Slack's_formula_in_W/(m_K)": null}, "notes_on_the_results": {"notes": ["Sound, from the elastic constants by the DFT code's BLYP: in a polycrystal 4.69 km/s lengthwise and 2.31 in shear, from a bulk modulus of 82.3 GPa, a shear modulus of 29.7 GPa and a density of 5.54 g/cm³. Its acoustic impedance is 26.0 MRayl.", "The three waves' speeds in km/s are 4.47, 2.59 and 2.59 along a. Over all directions they range from 1.96 to 4.87.", "Debye temperature: 311 K, from a mean speed of 2.59 km/s, which is over the single crystal's directions and weights the slowest waves most.", "Cahill's model gives 0.78 W/(m K) at 300 K for the conductivity that its lattice would have as a glass, which is roughly the least that it could have.", "In BLYP it is a metal, whose electrons carry and scatter heat, so Slack's estimate is left out.", "The strained cells have a Gaussian smearing of 0.1 eV, on a k-mesh whose supercell is about 100 Å across. A Gaussian smearing of 0.1 eV, as here, can hide a softness that comes from flat bands at the Fermi level, and this calculation tests neither that width nor its k-mesh."]}, "run_times": {"this_calculation": ["BLYP relaxation in a fixed cell for the elastic constants, 2 runs (6 atoms, 20×20×20 k-mesh): 3.6 min (2 steps) and 6.4 min (3 steps) on 4 vCPUs (Intel Xeon)."]}}